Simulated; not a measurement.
{"formula": "CuGa2Cl8", "space_group": "P2_1/c", "property": "magnetic ground state among collinear orders", "method": {"name": "r²SCAN+rVV10", "program": "dft", "known_error": "On insulators without a U in our tests, it told rightly whether a magnet has a net moment or is an antiferromagnet in 124 of 135, missed measured ordered moments by 0.4 μB on average, and gave an order to 9 of 22 that really have none. Its competing phases and elements may have used any of our builds. Put on one zero, their energies agreed within 0.13 meV per atom in nine of ten, but about one magnetic run in fifty ended in another state."}, "notes": ["The moments are spins alone, and a site's is that within a sphere whose radius is about 0.4 of its atom's shortest bond.", "A label such as Cl1 counts that element's sites, in the structure's order.", "Without a U, the gap in r²SCAN+rVV10 of a compound with moments on an open d shell can be several times too narrow."], "caution": "Some of these results are doubtful; see the notes after them.", "values": {"magnetic_order": "ferromagnetic", "kind_of_order_is_decided_in_this_method": false, "net_moment_μB_per_formula_unit": 1.0, "magnetisation_T": 0.042, "site_moments_μB": {"Cu": 0.58, "Cl1": 0.08, "Cl3": 0.08}, "list_of_orders": [{"order": "parallel spins", "energy_meV_per_magnetic_atom": 0}, {"order": "spins opposed in all of the Cu–Cu pairs at 6.35 Å, none at 7.04 Å and none at 7.35 Å", "energy_meV_per_magnetic_atom": 0.0}, {"order": "spins opposed in none of the Cu–Cu pairs at 6.35 Å, half at 7.04 Å and none at 7.35 Å", "energy_meV_per_magnetic_atom": 0.1}, {"order": "spins opposed in all of the Cu–Cu pairs at 6.35 Å, half at 7.04 Å and none at 7.35 Å", "energy_meV_per_magnetic_atom": 0.2}]}, "structure": {"cell": {"a": 6.351, "b": 7.35, "c": 12.016, "beta": 93.21}, "sites": [["Cu", "2a", 0, 0, 0], ["Ga", "4e", 0.1895, 0.2374, 0.6919], ["Cl", "4e", 0.1328, 0.7309, 0.3942], ["Cl", "4e", 0.1716, 0.2259, 0.3687], ["Cl", "4e", 0.3046, 0.0042, 0.1142], ["Cl", "4e", 0.3543, 0.0064, 0.6372]], "relaxed_in": "r²SCAN+rVV10", "starting_structure": "a measured one from the Crystallography Open Database"}, "ground_state": {"method": "r²SCAN+rVV10", "program": "dft", "energy_above_hull_meV_per_atom": 0}, "notes_on_the_results": {"notes": ["By their coarse meshes of k-points, the list's energies can be several meV off.", "The lowest orders that were compared lie within 1 meV per magnetic atom of each other, so in this method the crystal would order only below about 10 K, if at all, unless other pairs of spins couple more strongly.", "Its volume ends 5% smaller than in the measured structure from which it began. The calculation leaves out thermal and zero-point expansion.", "The magnetic order is undecided, since the lowest states are too close to rank with confidence. One of them has opposed spins and no net moment, and the values are for another.", "This is the lowest state found from nine collinear starts. The list's distances and energies, per Cu, are from rougher runs with fewer k-points, on the structure relaxed from parallel spins. The list leaves out further states, from +0.2 up."]}}